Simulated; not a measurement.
{"formula": "Rb3Li2PbCl9", "space_group": "P-3m1", "property": "relaxed structure and formation energy", "method": {"name": "r²SCAN+rVV10", "program": "our DFT code"}, "notes": ["A learned potential took the relaxation's first steps, and DFT finished it. No distortion of lower symmetry was looked for, except any that an order of spins or orbitals brings, so the crystal may be unstable against one.", "The values with spin–orbit coupling rest on a further run, with no atom moved. All the others leave it out. In our tests on six compounds, our DFT code and VASP differed by 0.01 eV per atom on average in the coupling's effect on the formation energy.", "The hull is built from a list of measured and predicted phases of these elements, in the same method. Most of those were relaxed by a learned potential and then loosely by DFT, which in a few left the potential's cell as it was.", "Without spin–orbit coupling, which lowers free atoms of Tl, Pb, Bi and Po, the cohesive energy is too high.", "A label such as Rb1 counts that element's sites, in the structure's order.", "The formation energy is relative to bcc Rb, bcc Li, fcc Pb and Cl₂ molecules.", "Our list of phases has no other structure of this formula, so none was compared."], "caution": "Some of these results are doubtful; see the notes after them.", "values": {"formation_energy_eV_per_atom": -1.821, "energy_above_hull_meV_per_atom": 32, "cohesive_energy_eV_per_atom": 3.2, "band_gap_eV": 0.71, "gap_is_direct": false, "least_direct_gap_eV": 0.73, "density_g_per_cm3": 3.32, "volume_Å3_per_atom": 26.58, "magnetic_order": "none", "formation_energy_with_spin_orbit_eV_per_atom": -1.806, "band_gap_with_spin_orbit_eV": 0.74, "least_direct_gap_with_spin_orbit_eV": 0.76, "dimensions_of_bonding": 3, "is_polar": false, "nearest_neighbours_Å": {"Li–Cl": 2.28, "Pb–Cl": 2.53, "Rb–Cl": 3.41}, "neighbours": {"Rb1": "12 Cl (6 at 3.59 and 6 at 3.65 Å) [RbCl₁₂ cuboctahedron]", "Rb2": "12 Cl (3 at 3.41, 6 at 3.60 and 3 at 3.83 Å) and 1 Li at 3.66 Å [RbCl₁₂ cuboctahedron]", "Li": "6 Cl (3 at 2.28 and 3 at 2.91 Å) [LiCl₆ octahedron, uneven bonds, angles 76 to 104°]", "Pb": "6 Cl at 2.53 Å [PbCl₆ octahedron]", "Cl1": "2 Li at 2.28 Å (180° apart) and 4 Rb (2 at 3.41 and 2 at 3.59 Å)", "Cl2": "1 Pb at 2.53 Å, 1 Li at 2.91 Å and 4 Rb (2 at 3.60, 1 at 3.65 and 1 at 3.83 Å)"}, "lowest_mixture_of_other_formulas": [{"formula": "Rb2PbCl6", "space_group": "Fm-3m", "share_of_atoms": 0.6, "formation_energy_eV_per_atom": -1.634, "structure_is_from": "the Materials Project"}, {"formula": "RbLiCl2", "space_group": "Cmcm", "share_of_atoms": 0.267, "formation_energy_eV_per_atom": -2.208, "structure_is_from": "the Materials Project"}, {"formula": "LiCl", "space_group": "Fm-3m", "share_of_atoms": 0.133, "formation_energy_eV_per_atom": -2.126, "structure_is_from": "the Materials Project"}], "energy_above_that_mixture_meV_per_atom": 32}, "structure": {"cell": {"a": 7.185, "c": 8.918}, "sites": [["Rb", "1a", 0, 0, 0], ["Rb", "2d", "1/3", "2/3", 0.3029], ["Li", "2d", "1/3", "2/3", 0.8927], ["Pb", "1b", 0, 0, 0.5], ["Cl", "3e", 0.5, 0, 0], ["Cl", "6i", 0.1665, 0.8335, 0.6634]], "relaxed_in": "r²SCAN+rVV10", "before_relaxation": {"source": "a calculated one from the Alexandria database", "space_group": "P-3m1", "cell": {"a": 7.408, "c": 9.295}, "sites": [["Rb", "1a", 0, 0, 0], ["Rb", "2d", "1/3", "2/3", 0.3], ["Li", "2d", "1/3", "2/3", 0.904], ["Pb", "1b", 0, 0, 0.5], ["Cl", "3e", 0.5, 0, 0], ["Cl", "6i", 0.1634, 0.8366, 0.6599]]}}, "notes_on_the_results": {"notes": ["Through its 6 Cl, Li shares corners with 3 Li (Li–Cl–Li 180°) and 3 Pb. Through its 6 Cl, Pb shares corners with 6 Li. That count leaves out Rb.", "No moments survive from a start with parallel spins.", "The band gap is indirect, from A to Γ. The least direct gap lies at Γ.", "Spin–orbit coupling changes the gap by at most a third, and on average narrows the direct gaps by under a third of the least one, so the bands are taken not to be inverted by it.", "At its size, the gap in r²SCAN+rVV10 is typically 20 to 40% too narrow, by our tests, and can be under half the real one."], "on_the_method": {"known_error": "On compounds with a large volume per atom in our tests, it missed measured formation enthalpies by 0.06 eV per atom and volumes by 1.7% on average. Its competing phases and elements may have used any of our builds. Put on one zero, their energies agreed within 0.13 meV per atom in nine of ten, but about one magnetic run in fifty ended in another state."}}, "run_times": {"relaxation_and_ground_state": ["The learned potential PET-MAD, first guess at the structure, which DFT may not use (15 atoms): 15 s on 4 vCPUs (AMD EPYC).", "Our DFT code, r²SCAN+rVV10 single point, 3 runs (15 atoms): from 12 s (36 k-points) to 22 s (135 k-points) on 4 vCPUs (Intel Xeon), summing to 48 s.", "Our DFT code, r²SCAN+rVV10 relaxation (15 atoms, 4×4×4 k-mesh, 6 steps): 11 s on 16 vCPUs (Intel Xeon).", "Our DFT code, r²SCAN+rVV10 single point with band energies (15 atoms, 72 k-points, bands at 39 k-points): 10 s on 16 vCPUs (Intel Xeon).", "Our DFT code, r²SCAN+rVV10 single point with band energies (15 atoms, 72 k-points, bands at 8 k-points): 18 s on 4 vCPUs (Intel Xeon).", "Our DFT code, r²SCAN+rVV10+SOC single point with band energies, 2 runs (15 atoms, 36 k-points): 8 s (bands at 10 k-points) and 11 s (with a search for the band edges over many further k-points) on 16 vCPUs (Intel Xeon).", "Together these used 16 vCPU-minutes."]}}